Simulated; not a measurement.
{"formula": "PdNbI6", "space_group": "C2/m", "property": "band gap", "method": {"name": "HSE06, without phonons or spin–orbit coupling", "program": "dft", "known_error": "In our one test on a magnet of a 4d or 5d metal HSE06's gap was about 2 eV wider than the measured one, and in 44 magnetic insulators of 3d metals it missed by 0.7 eV on average."}, "notes": ["Whether the gap is direct is judged in the zone of the magnetic cell, which is twice as large as the crystal's primitive cell and folds its bands.", "Spin–orbit coupling, which is left out, may narrow this gap.", "In our tests on 207 iodides, it took 0.2 eV off the gap in the median, and up to 0.5.", "An atomic sphere holds only a third to three quarters of a 4d or 5d ion's spin.", "The remaining notes are on the crystal's structure and ground state.", "r²SCAN+rVV10 can choose the wrong magnetic order, or give one to a crystal that really has none."], "values": {"band_gap_eV": 1.41, "gap_type": "indirect", "least_direct_gap_eV": 1.47, "band_gap_with_spin_orbit_eV": null, "sizes_of_the_largest_moments_within_atomic_spheres_μB": {"Nb": 0.79}}, "structure": {"cell": {"a": 7.311, "b": 11.786, "c": 7.407, "beta": 114.6}, "sites": [["Pd", "2a", 0, 0, 0], ["Nb", "2d", 0, 0.5, 0.5], ["I", "4i", 0.2832, 0, 0.7221], ["I", "8j", 0.2276, 0.1602, 0.2359]], "relaxed_in": "r²SCAN+rVV10", "starting_structure": "a calculated one from the Alexandria database"}, "ground_state": {"method": "r²SCAN+rVV10", "program": "dft", "energy_above_hull_meV_per_atom": 46, "band_gap_eV": 0.56, "band_gap_with_spin_orbit_eV": 0.52, "magnetic_order": "antiferromagnetic"}, "notes_on_the_results": {"notes": ["HSE06 with spin–orbit coupling isn't set up here for magnets. The change that the coupling makes in r²SCAN+rVV10 would leave a gap of 1.38 eV, but what it does to this partly filled shell there needn't hold in HSE06."]}, "run_times": {"this_property": ["HSE06 single point with band energies (16 atoms, 18 k-points, bands at 9 k-points, spin-polarised): 2.2 min on 32 vCPUs (Intel Xeon)."]}}